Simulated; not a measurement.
{"formula": "MgFe(CO3)2", "space_group": "P-1", "property": "phonon spectrum", "method": {"name": "harmonic phonons by finite displacements in r²SCAN+U", "program": "The DFT code for the forces and phonopy 4.13 for the interpolation, with our own scripts for the force constants and sums", "known_error": "In our tests of r²SCAN on magnetic insulators, mostly with a U, the highest optical frequency at Γ, without any longitudinal shift, was typically 1% from the measured one and at worst 35% (17 crystals), and the entropy, which lacks the spins' part, up to 22% too low (4)."}, "notes": ["The force constants are from frozen waves at 8 distinct wavevectors, on a superlattice that is at least 9 Å across. One 10.5 Å across wasn't run, since it might have passed our limits on one calculation's memory, time or number of runs.", "The LO–TO splitting is from Born charges and ε∞ found by perturbation theory with PBEsol+U, on the crystal as relaxed in PBEsol+U, with a U of 3.5 eV on Fe, so the longitudinal modes and the highest frequency are less sure than the rest.", "The optical frequencies at Γ are without the shift of the longitudinal modes.", "On a superlattice under 10 Å across the displacements may be off by 5% or more, since it has few of the long waves on which they rest.", "The sums over the modes are given whether or not the crystal survives to each temperature, and leave out anharmonicity, thermal expansion and the spins' part.", "An instability between the calculated wavevectors could be missed, as could a weak one to a uniform strain.", "The Debye temperature is that of a Debye spectrum with the same mean frequency, and can lie far from the usual one, which rests on the sound waves.", "The dispersion's lines are in the reciprocal axes of the conventional cell, and run from Γ up to the wave that doubles the primitive cell. A point with * is interpolated, which is least sure for the lowest branches, and can make a real mode imaginary. At ζ = 0 the longitudinal modes have their shift for that direction. On a superlattice under 10 Å across, a low mode with * can be off by half or more, as one was in our test of HfVGe.", "Wavevectors q are in the reciprocal axes of the conventional cell.", "The remaining notes are on the crystal's structure and ground state.", "The crystal's structure is within 0.1 Å of space group R-3.", "In our tests on oxides, the gap in r²SCAN with a U missed measured ones by 0.5 eV on average, and was about as often too wide as too narrow.", "r²SCAN+U can choose the wrong magnetic order, or give one to a crystal that really has none.", "With a U, an order of the d orbitals can distort a crystal far more than it really does."], "caution": "Some of these results are doubtful; see the notes after them.", "structure": {"cell": {"a": 4.648, "b": 4.678, "c": 5.712, "alpha": 90.54, "beta": 113.68, "gamma": 119.73}, "sites": [["Mg", "1a", 0, 0, 0], ["Fe", "1g", 0, 0.5, 0.5], ["C", "2i", 0.496, 0.7484, 0.2454], ["O", "2i", 0.2249, 0.2449, 0.7552], ["O", "2i", 0.2246, 0.4709, 0.2464], ["O", "2i", 0.4863, 0.0179, 0.2447]], "relaxed_in": "r²SCAN+U (U = 2.5 eV on Fe)", "starting_structure": "a calculated one from the Materials Project"}, "values": {"has_imaginary_modes": false, "highest_frequency_cm-1": 1584, "optical_frequencies_at_gamma_cm-1": [184, 192, 199, 205, 212, 250, 260, 295, 296, 315, 324, 352, 360, 378, 384, 715, 729, 737, 740, 856, 863, 1099, 1100, 1397, 1416, 1431, 1445], "highest_longitudinal_frequency_at_gamma_cm-1": 1584, "frequencies_at_zone_boundary_cm-1": {"q = (0, 0, 1/2)": [90, 121, 122, 130, 180, 213, 228, 231, 251, 266, 272, 302, 311, 320, 341, 362, 391, 449, 718, 732, 733, 736, 871, 875, 1099, 1100, 1391, 1423, 1437, 1439], "q = (0, 1/2, 0)": [134, 143, 156, 160, 194, 204, 250, 251, 257, 263, 267, 305, 316, 329, 344, 356, 369, 389, 712, 718, 733, 736, 858, 861, 1098, 1099, 1398, 1457, 1512, 1534], "q = (0, 1/2, 1/2)": [138, 155, 162, 173, 190, 194, 229, 230, 251, 276, 283, 305, 322, 331, 350, 365, 367, 402, 709, 721, 734, 734, 856, 863, 1097, 1100, 1388, 1454, 1494, 1533], "q = (1/2, 0, 0)": [140, 149, 156, 178, 198, 211, 226, 237, 248, 265, 288, 305, 328, 337, 349, 366, 374, 394, 707, 720, 731, 732, 858, 862, 1097, 1100, 1416, 1458, 1496, 1544], "q = (1/2, 1/2, 1/2)": [143, 149, 163, 177, 190, 212, 235, 240, 243, 269, 279, 300, 333, 335, 344, 363, 376, 393, 711, 717, 735, 736, 859, 862, 1097, 1099, 1426, 1470, 1482, 1536], "q = (1/2, 1/2, 0)": [146, 148, 156, 178, 187, 205, 251, 253, 258, 263, 264, 306, 322, 325, 344, 358, 362, 378, 715, 716, 734, 736, 861, 861, 1098, 1098, 1445, 1449, 1526, 1541], "q = (1/2, 0, 1/2)": [146, 150, 155, 180, 193, 205, 252, 254, 256, 266, 266, 302, 322, 330, 349, 355, 360, 386, 713, 717, 731, 732, 860, 862, 1098, 1099, 1440, 1449, 1523, 1528]}, "dispersion_cm-1": {"(ζ, 0, 0)": {"ζ = 0": [0, 0, 0, 184, 192, 201, 212, 222, 251, 266, 295, 296, 315, 324, 354, 373, 384, 446, 715, 729, 737, 742, 859, 863, 1099, 1101, 1397, 1427, 1445, 1548], "ζ = 1/4*": [90, 110, 155, 174, 187, 198, 227, 241, 255, 272, 285, 291, 306, 332, 356, 367, 373, 426, 715, 725, 733, 733, 858, 864, 1095, 1101, 1412, 1437, 1467, 1549], "ζ = 1/2": [140, 149, 156, 178, 198, 211, 226, 237, 248, 265, 288, 305, 328, 337, 349, 366, 374, 394, 707, 720, 731, 732, 858, 862, 1097, 1100, 1416, 1458, 1496, 1544]}, "(0, ζ, 0)": {"ζ = 0": [0, 0, 0, 184, 193, 200, 212, 217, 251, 268, 295, 296, 315, 324, 360, 378, 384, 436, 715, 729, 737, 742, 857, 863, 1099, 1101, 1397, 1426, 1445, 1564], "ζ = 1/4*": [70, 80, 161, 184, 188, 204, 213, 233, 261, 272, 283, 297, 317, 325, 351, 366, 375, 407, 710, 730, 734, 738, 857, 863, 1098, 1100, 1396, 1442, 1476, 1553], "ζ = 1/2": [134, 143, 156, 160, 194, 204, 250, 251, 257, 263, 267, 305, 316, 329, 344, 356, 369, 389, 712, 718, 733, 736, 858, 861, 1098, 1099, 1398, 1457, 1512, 1534]}, "(0, 0, ζ)": {"ζ = 0": [0, 0, 0, 184, 198, 200, 212, 243, 250, 261, 295, 296, 315, 324, 353, 362, 384, 452, 715, 729, 737, 740, 863, 878, 1099, 1101, 1397, 1416, 1431, 1445], "ζ = 1/4*": [52, 65, 106, 156, 177, 213, 217, 242, 257, 266, 282, 301, 308, 320, 349, 362, 388, 450, 716, 731, 735, 739, 866, 877, 1099, 1100, 1393, 1420, 1433, 1443], "ζ = 1/2": [90, 121, 122, 130, 180, 213, 228, 231, 251, 266, 272, 302, 311, 320, 341, 362, 391, 449, 718, 732, 733, 736, 871, 875, 1099, 1100, 1391, 1423, 1437, 1439]}}, "density_of_states": {"bin_width_cm-1": 100, "percent_of_modes": [2, 15, 22, 20, 1, 0, 0, 13, 7, 0, 5, 2, 0, 1, 9, 4]}, "mean_frequency_cm-1": 579, "mean_frequency_by_element_cm-1": {"Mg": 311, "Fe": 197, "C": 1023, "O": 540}, "debye_temperature_of_the_mean_frequency_K": 1111, "widest_gap_cm-1": 285, "branch_groups": [{"branches": 18, "range_cm-1": [0, 453], "kinetic_energy_percent": {"O": 60, "Fe": 17, "Mg": 17}}, {"branches": 4, "range_cm-1": [706, 743], "kinetic_energy_percent": {"O": 93}}, {"branches": 2, "range_cm-1": [855, 877], "kinetic_energy_percent": {"C": 76, "O": 23}}, {"branches": 2, "range_cm-1": [1094, 1102], "kinetic_energy_percent": {"O": 100}}, {"branches": 4, "range_cm-1": [1387, 1584], "kinetic_energy_percent": {"C": 73, "O": 26}}], "zero_point_energy_meV_per_atom": 107.7, "vibrational_free_energy_meV_per_atom": {"50 K": 108, "100 K": 107, "200 K": 101, "298 K": 89, "600 K": 23, "1000 K": -112}, "vibrational_entropy_J_per_K_mol_atoms": {"50 K": 0.5, "100 K": 2.8, "200 K": 8.9, "298 K": 14.3, "600 K": 26.8, "1000 K": 38.0}, "isochoric_heat_capacity_J_per_K_mol_atoms": {"50 K": 1.4, "100 K": 5.8, "200 K": 11.8, "298 K": 15.2, "600 K": 20.5, "1000 K": 23.0}, "isochoric_specific_heat_at_298_K_J_per_g_K": 0.758, "mean_on_site_force_constant_N_per_m": {"Mg": 154, "Fe": 153, "C": 909, "O": 410}, "rms_displacement_along_one_axis_at_298_K_Å": {"Mg": 0.078, "Fe": 0.076, "C": 0.073, "O": 0.085}, "rms_displacement_along_one_axis_at_0_K_Å": {"Mg": 0.051, "Fe": 0.042, "C": 0.049, "O": 0.056}, "rms_displacement_by_axis_at_298_K_Å": {"Mg": {"a": 0.077, "b": 0.076, "c": 0.08}, "Fe": {"a": 0.074, "b": 0.074, "c": 0.079}, "C": {"a": 0.071, "b": 0.071, "c": 0.076}, "O": {"a": 0.079, "b": 0.079, "c": 0.093}}}, "ground_state": {"method": "r²SCAN+U", "program": "dft", "energy_above_hull_meV_per_atom": 0, "magnetic_order": "antiferromagnetic", "kind_of_order_is_decided_in_this_method": false}, "notes_on_the_results": {"notes": ["The zone's boundary is listed only where a wave doubles the cell. The softest mode there has 67% of its kinetic energy on O, 18% on Mg and 15% on C, and moves the atoms mostly along b.", "The forces are those of its calculated antiferromagnetic order at 0 K.", "Its d or f orbitals are ordered, and how its modes split depends on which of their states the search found.", "The remaining notes are on the crystal's structure and ground state.", "The crystal's relaxation began in space group R-3 with 10 atoms in the primitive cell, and didn't keep that symmetry.", "The magnetic order is undecided, since the lowest states are too close to rank with confidence.", "The gap depends on the order: in r²SCAN+U and on the same k-points, another state, with a net moment of 4.0 μB per formula unit, has a gap that is 0.20 eV narrower."]}, "run_times": {"this_property": ["r²SCAN+U single point, 153 runs (spin-polarised): from 17 s (20 atoms, 108 k-points) to 94 s (40 atoms, 54 k-points) on 16 vCPUs, summing to 1.9 h.", "PBEsol+U single point, 4 runs (20 atoms, spin-polarised): from 9 s (30 k-points, light settings) to 23 s (60 k-points) on 4 vCPUs (AMD EPYC), summing to 61 s.", "PBEsol+U single point (20 atoms, 216 k-points, spin-polarised): 20 s on 16 vCPUs (AMD EPYC).", "PBEsol+U search for the lowest filling of the orbitals, 2 runs (20 atoms, 18 k-points, spin-polarised, light settings): 7 to 35 s each on 4 vCPUs (AMD EPYC).", "PBEsol+U relaxation (20 atoms, 60 k-points, spin-polarised, 6 steps): 15 s on 16 vCPUs (AMD EPYC).", "PBEsol+U single point with band energies, 3 runs (20 atoms, 216 k-points, spin-polarised): from 18 s (bands at 39 k-points) to 27 s (bands at 197 k-points) on 16 vCPUs (AMD EPYC), summing to 63 s.", "PBEsol+U DFPT permittivity and Born charges with their ground state (20 atoms, 60 k-points, further k-points of its own for the field's response, spin-polarised): 65 s on 16 vCPUs (AMD EPYC).", "phonopy, phonon spectrum and thermal properties from given force constants (10 atoms): 5 s on 4 vCPUs (AMD EPYC).", "phonopy, phonon density of states from given force constants (10 atoms): 3 s on 4 vCPUs (AMD EPYC).", "phonopy, phonon dispersion from given force constants (10 atoms): 2 s on 4 vCPUs (AMD EPYC).", "Together these used 30 vCPU-hours."]}}